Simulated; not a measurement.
{"material": "Ta on GaN(000-1)", "family": "contacts to nitride semiconductors", "design": {"semiconductor": "GaN", "face": "(000-1)", "contact": "Ta"}, "name": "Ta on GaN(000-1)", "semiconductor": "GaN", "semiconductor_face": "(000-1)", "contact": "Ta", "contact_structure": "bcc", "contact_space_group": "Im-3m", "spin": "none, so any magnetic order is left out", "terminating_element": null, "segregated_element": null, "method": "Periodic cells of alternating semiconductor and contact, each with two interfaces and its own orientation of the contact, which takes the strain. The learned potential PET-MAD chose each cell's endings and arrangement. Our DFT code then relaxed all but the semiconductor's middle in r²SCAN (PAW, 480 eV). A barrier joins r²SCAN's Fermi level to the bulk's HSE06 band edges through the electrostatic potential in that middle, with spin–orbit coupling in the valence edge. It is the named face's, and the interface energy is the mean of that face's and the opposite one's. The interface energy is against the bulk semiconductor and the strained contact, whose strain energy is the learned potential's, at the chemical potentials given, which are in the middle of any range that is left free, and against the pure element for any added atoms. That with no reservoir has each cell at the potentials that favour it least, of those that the two crystals allow. A relaxation has settled once its forces are under 0.12 eV/Å and the next step promises under 0.03 eV, or once they are under 0.35 eV/Å and two steps have gained under 0.03 eV.", "check_against_measurements": {"summary": "This method failed its comparison with measurements on such contacts. Against published electron barriers of 13 contacts on GaN and AlN, it was 1.16 eV off (root mean square), though studies of n-type and p-type layers differ by more than that among themselves. Within one study, the difference between two contacts was 1.00 eV off, which is worse than the 0.42 eV of predicting none. AlGaN₂, BN, most compounds and interface energies are unchecked. That comparison came before the search was made to favour stoichiometric faces, and a rerun of most of its cases was still worse than predicting none. The calculated gaps of GaN and AlN are 3.15 and 5.61 eV, against a measured 3.43 (Liu et al., MRS Proceedings) and 6.02 (Physical Review B 82, 075208, 2010). So these values are this method's, and aren't known to be a real contact's.", "properties": {}}, "notes": ["on this polar face the barrier is rough, as the potential's slope in the semiconductor's middle is followed in a straight line to the face", "every interface is clean and at 0 K; the search lets the outer 3 to 4 Å of each crystal mix, which for a reactive metal can take up most or all of the contact, as that may be only 11 Å thick", "the search is short and can miss the lowest arrangement, and the barriers have no image lowering or band bending", "the k-mesh is shifted to leave out the zone's centre, so states at a band's very edge aren't sampled; a negative barrier means that the Fermi level lies in the band, and its size is rough", "VASP supplied the band edges' small steps from the k-mesh to the true extrema, and the spin–orbit shift", "in choosing the cells, any more or less N than a stoichiometric face has was priced at whichever end of the semiconductor's range of chemical potentials favours it least", "the search could add or remove outer atoms, so the element that meets the contact needn't be the one that usually ends this face"], "caution": "Some of these results are doubtful; see the notes after them.", "electron_barrier_eV": 1.01, "hole_barrier_eV": 2.15, "hse06_band_gap_eV": 3.15, "interface_energy_J_per_m2": -0.01, "interface_energy_with_no_reservoir_J_per_m2": 0.74, "values_are": "means over the cells", "cells_without_a_result": 0, "barrier_standard_error_eV": 0.26, "barrier_standard_error_is": "from these cells' scatter", "chemical_potentials_against_the_elements_eV": {"Ga": -0.65, "N": -0.65, "Ta": 0.0}, "cells": [{"contact_face": "(110)", "contact_strains_percent": [3.4, -3.5], "area_angstrom2": 61.6, "formula": "Ga57N64Ta47", "electron_barrier_eV": 0.64, "hole_barrier_eV": 2.52, "interface_energy_J_per_m2": 0.23, "rough_electron_barrier_at_the_opposite_face_eV": -0.49, "k_mesh": [6, 2, 1], "largest_force_eV_per_angstrom": 0.106, "relaxation_settled": true, "thickest_mixed_layer_angstrom": 0.8, "contact_atoms": 47, "contact_atoms_over_3.6_angstrom_from_the_semiconductors": 25, "structure_from_the_learned_potential": {"lattice_angstrom": [[4.783, 2.761, 0.0], [-7.971, 8.284, 0.0], [0.793, 2.396, 35.862]], "species": ["Ta", "Ta", "Ta", "Ta", "Ta", "Ta", "Ta", "Ta", "Ta", "Ta", "Ta", "Ta", "Ta", "Ta", "Ta", "N", "N", "N", "N", "N", "N", "N", "Ta", "Ga", "Ga", "Ga", "Ga", "N", "N", "N", "N", "N", "N", "N", "Ga", "Ga", "Ga", "Ga", "Ga", "Ga", "Ga", "Ga", "Ga", "Ga", "N", "N", "N", "N", "N", "N", "N", "Ga", "Ga", "Ga", "Ga", "Ga", "Ga", "Ga", "N", "N", "N", "N", "N", "N", "N", "Ga", "Ga", "Ga", "Ga", "Ga", "Ga", "Ga", "N", "N", "N", "N", "N", "N", "N", "Ga", "Ga", "Ga", "Ga", "Ga", "Ga", "Ga", "N", "N", "N", "N", "N", "N", "N", "Ga", "Ga", "Ga", "Ga", "Ga", "Ga", "Ga", "N", "N", "N", "N", "N", "N", "N", "Ga", "Ga", "Ga", "Ga", "Ga", "Ga", "Ga", "N", "N", "N", "N", "N", "N", "N", "Ga", "Ga", "Ga", "Ga", "Ga", "Ga", "Ga", "N", "N", "N", "N", "N", "N", "N", "Ta", "Ta", "Ta", "Ta", "Ta", "Ta", "Ta", "N", "Ga", "Ta", "Ta", "Ta", "Ta", "Ta", "Ta", "Ta", "Ta", "Ta", "Ta", "Ta", "Ta", "Ta", "Ta", "Ta", "Ta", "Ta", "Ta", "Ta", "Ta", "Ta", "Ta", "Ta", "Ta"], "cartesian_positions_angstrom": [[3.531, 3.283, -13.69], [0.181, 2.912, -13.679], [1.596, 5.339, -13.615], [-2.276, 9.566, -13.621], [-5.727, 9.159, -13.6], [-1.694, 5.034, -13.563], [-0.229, 7.484, -13.541], [-3.616, 7.172, -13.516], [-1.612, 2.783, -11.305], [-7.827, 8.255, -11.293], [1.759, 2.828, -11.281], [-0.016, 5.46, -11.178], [-3.245, 5.437, -11.178], [-1.604, 8.161, -11.164], [-4.738, 8.239, -11.045], [3.196, 3.664, -10.063], [0.032, 3.74, -10.039], [-3.187, 9.223, -10.132], [-3.174, 3.631, -10.135], [1.716, 0.889, -9.985], [-4.844, 6.399, -10.098], [-1.644, 6.398, -10.107], [0.052, 1.844, -9.398], [-3.178, 3.718, -8.223], [-3.143, 9.196, -8.209], [-1.624, 6.501, -8.18], [-4.746, 6.381, -8.164], [-1.607, 2.74, -7.533], [-0.025, -0.002, -7.523], [-3.15, 5.512, -7.506], [-1.581, 8.314, -7.499], [1.448, 2.68, -7.471], [-4.637, 8.201, -7.423], [0.002, 5.676, -7.44], [2.991, 3.569, -8.002], [-0.086, 3.924, -7.96], [-6.203, 9.012, -7.909], [-4.729, 8.248, -5.455], [-3.173, 5.523, -5.531], [-1.584, 8.292, -5.528], [-1.609, 2.762, -5.506], [-0.003, 5.58, -5.467], [-0.011, -0.013, -5.499], [1.552, 2.741, -5.448], [-6.369, 9.178, -4.911], [-4.77, 6.418, -4.884], [-3.171, 9.212, -4.884], [-3.174, 3.689, -4.888], [-1.606, 6.461, -4.886], [3.17, 3.673, -4.922], [-0.02, 3.702, -4.908], [-6.377, 9.204, -2.917], [-4.783, 6.443, -2.917], [-3.188, 9.204, -2.917], [-3.188, 3.682, -2.917], [-1.594, 6.443, -2.917], [3.188, 3.682, -2.917], [0.0, 3.682, -2.917], [-4.783, 8.284, -2.277], [-3.188, 5.522, -2.277], [-1.594, 8.284, -2.277], [-1.594, 2.761, -2.277], [0.0, 5.522, -2.277], [0.0, 0.0, -2.277], [1.594, 2.761, -2.277], [-4.783, 8.284, -0.32], [-3.188, 5.522, -0.32], [-1.594, 8.284, -0.32], [-1.594, 2.761, -0.32], [0.0, 5.522, -0.32], [0.0, 0.0, -0.32], [1.594, 2.761, -0.32], [-6.377, 9.204, 0.32], [-4.783, 6.443, 0.32], [-3.188, 9.204, 0.32], [-3.188, 3.682, 0.32], [-1.594, 6.443, 0.32], [3.188, 3.682, 0.32], [0.0, 3.682, 0.32], [-6.377, 9.204, 2.277], [-4.783, 6.443, 2.277], [-3.188, 9.204, 2.277], [-3.188, 3.682, 2.277], [-1.594, 6.443, 2.277], [3.188, 3.682, 2.277], [0.0, 3.682, 2.277], [-4.783, 8.284, 2.917], [-3.188, 5.522, 2.917], [-1.594, 8.284, 2.917], [-1.594, 2.761, 2.917], [0.0, 5.522, 2.917], [0.0, 0.0, 2.917], [1.594, 2.761, 2.917], [-4.78, 8.285, 4.858], [-3.184, 5.523, 4.858], [-1.588, 8.286, 4.862], [-1.599, 2.767, 4.862], [0.001, 5.526, 4.866], [0.0, 0.006, 4.859], [1.591, 2.764, 4.859], [-6.374, 9.205, 5.51], [-4.772, 6.444, 5.516], [-3.186, 9.207, 5.502], [-3.191, 3.688, 5.528], [-1.597, 6.444, 5.518], [3.184, 3.685, 5.506], [-0.004, 3.683, 5.513], [-3.183, 9.215, 7.432], [3.174, 3.688, 7.441], [-4.748, 6.443, 7.453], [-0.014, 3.677, 7.451], [-6.374, 9.207, 7.446], [-1.602, 6.442, 7.456], [-3.192, 3.694, 7.474], [-1.577, 8.3, 8.076], [4.775, 2.769, 8.079], [-0.011, 5.52, 8.105], [-4.77, 8.285, 8.102], [1.582, 2.763, 8.105], [-1.607, 2.758, 8.116], [-3.173, 5.525, 8.179], [-1.55, 8.344, 9.982], [4.757, 2.778, 10.004], [-0.057, 5.517, 10.025], [-4.748, 8.299, 10.029], [1.571, 2.762, 10.038], [-1.639, 2.723, 10.055], [-3.133, 5.525, 10.159], [-6.379, 9.184, 10.636], [-3.153, 9.23, 10.654], [3.171, 3.648, 10.697], [-0.055, 3.665, 10.706], [-1.544, 6.551, 10.752], [-3.233, 3.63, 10.736], [-4.736, 6.461, 10.765], [-6.382, 9.145, 12.677], [-3.046, 9.361, 12.715], [1.212, 5.879, 12.736], [-1.222, 7.301, 12.753], [0.077, 3.284, 12.759], [3.051, 3.327, 12.798], [-4.536, 6.909, 12.807], [-1.735, 2.555, 13.092], [-2.438, 5.253, 13.471], [-1.945, 2.837, 15.174], [-4.663, 9.305, 15.175], [-6.11, 6.892, 15.195], [-0.012, 0.671, 15.229], [-0.519, 5.221, 15.236], [-2.708, 7.265, 15.27], [1.418, 3.12, 15.275], [-4.162, 4.84, 15.302], [-0.972, 7.417, 17.596], [-2.324, 5.012, 17.561], [-2.948, 9.494, 17.564], [-4.349, 7.065, 17.574], [3.083, 3.297, 17.559], [-6.307, 9.158, 17.552], [1.083, 5.376, 17.558], [-0.308, 2.962, 17.547], [-2.616, 7.27, 19.939], [-4.027, 4.854, 19.933], [-4.586, 9.329, 19.944], [-5.999, 6.926, 19.957], [1.362, 3.096, 19.896], [-0.024, 0.69, 19.916], [-0.652, 5.185, 19.909], [-2.049, 2.761, 19.885]]}, "structure_relaxed_in_r2scan": {"lattice_angstrom": [[4.783, 2.761, 0.0], [-7.971, 8.284, 0.0], [0.798, 2.408, 35.88]], "species": ["Ta", "Ta", "Ta", "Ta", "Ta", "Ta", "Ta", "Ta", "Ta", "Ta", "Ta", "Ta", "Ta", "Ta", "Ta", "N", "N", "N", "N", "N", "N", "N", "Ta", "Ga", "Ga", "Ga", "Ga", "N", "N", "N", "N", "N", "N", "N", "Ga", "Ga", "Ga", "Ga", "Ga", "Ga", "Ga", "Ga", "Ga", "Ga", "N", "N", "N", "N", "N", "N", "N", "Ga", "Ga", "Ga", "Ga", "Ga", "Ga", "Ga", "N", "N", "N", "N", "N", "N", "N", "Ga", "Ga", "Ga", "Ga", "Ga", "Ga", "Ga", "N", "N", "N", "N", "N", "N", "N", "Ga", "Ga", "Ga", "Ga", "Ga", "Ga", "Ga", "N", "N", "N", "N", "N", "N", "N", "Ga", "Ga", "Ga", "Ga", "Ga", "Ga", "Ga", "N", "N", "N", "N", "N", "N", "N", "Ga", "Ga", "Ga", "Ga", "Ga", "Ga", "Ga", "N", "N", "N", "N", "N", "N", "N", "Ga", "Ga", "Ga", "Ga", "Ga", "Ga", "Ga", "N", "N", "N", "N", "N", "N", "N", "Ta", "Ta", "Ta", "Ta", "Ta", "Ta", "Ta", "N", "Ga", "Ta", "Ta", "Ta", "Ta", "Ta", "Ta", "Ta", "Ta", "Ta", "Ta", "Ta", "Ta", "Ta", "Ta", "Ta", "Ta", "Ta", "Ta", "Ta", "Ta", "Ta", "Ta", "Ta", "Ta"], "cartesian_positions_angstrom": [[3.522, 3.285, -13.694], [0.174, 2.925, -13.651], [1.621, 5.364, -13.6], [-2.264, 9.579, -13.596], [-5.733, 9.188, -13.621], [-1.674, 5.045, -13.578], [-0.207, 7.485, -13.572], [-3.613, 7.171, -13.531], [-1.631, 2.81, -11.272], [-7.812, 8.233, -11.275], [1.752, 2.845, -11.277], [-0.043, 5.446, -11.212], [-3.271, 5.425, -11.212], [-1.634, 8.123, -11.198], [-4.751, 8.187, -11.12], [3.198, 3.677, -10.056], [0.026, 3.761, -9.998], [-3.19, 9.22, -10.137], [-3.201, 3.628, -10.113], [1.721, 0.888, -9.987], [-4.849, 6.388, -10.094], [-1.664, 6.372, -10.091], [0.059, 1.853, -9.354], [-3.18, 3.727, -8.222], [-3.14, 9.194, -8.228], [-1.629, 6.509, -8.192], [-4.74, 6.374, -8.185], [-1.6, 2.739, -7.525], [-0.02, 0.005, -7.526], [-3.148, 5.517, -7.478], [-1.578, 8.322, -7.482], [1.442, 2.672, -7.466], [-4.624, 8.193, -7.408], [-0.003, 5.694, -7.409], [2.973, 3.56, -8.035], [-0.095, 3.959, -7.989], [-6.176, 8.988, -7.963], [-4.73, 8.25, -5.466], [-3.174, 5.524, -5.535], [-1.585, 8.293, -5.536], [-1.607, 2.76, -5.529], [-0.004, 5.58, -5.469], [-0.008, -0.011, -5.528], [1.553, 2.739, -5.475], [-6.371, 9.18, -4.894], [-4.77, 6.421, -4.866], [-3.172, 9.217, -4.871], [-3.17, 3.688, -4.871], [-1.606, 6.464, -4.866], [3.172, 3.672, -4.909], [-0.018, 3.698, -4.891], [-6.377, 9.204, -2.917], [-4.783, 6.443, -2.917], [-3.188, 9.204, -2.917], [-3.188, 3.682, -2.917], [-1.594, 6.443, -2.917], [3.188, 3.682, -2.917], [0.0, 3.682, -2.917], [-4.783, 8.284, -2.277], [-3.188, 5.522, -2.277], [-1.594, 8.284, -2.277], [-1.594, 2.761, -2.277], [0.0, 5.522, -2.277], [0.0, 0.0, -2.277], [1.594, 2.761, -2.277], [-4.783, 8.284, -0.32], [-3.188, 5.522, -0.32], [-1.594, 8.284, -0.32], [-1.594, 2.761, -0.32], [0.0, 5.522, -0.32], [0.0, 0.0, -0.32], [1.594, 2.761, -0.32], [-6.377, 9.204, 0.32], [-4.783, 6.443, 0.32], [-3.188, 9.204, 0.32], [-3.188, 3.682, 0.32], [-1.594, 6.443, 0.32], [3.188, 3.682, 0.32], [0.0, 3.682, 0.32], [-6.377, 9.204, 2.277], [-4.783, 6.443, 2.277], [-3.188, 9.204, 2.277], [-3.188, 3.682, 2.277], [-1.594, 6.443, 2.277], [3.188, 3.682, 2.277], [0.0, 3.682, 2.277], [-4.783, 8.284, 2.917], [-3.188, 5.522, 2.917], [-1.594, 8.284, 2.917], [-1.594, 2.761, 2.917], [0.0, 5.522, 2.917], [0.0, 0.0, 2.917], [1.594, 2.761, 2.917], [-4.784, 8.284, 4.87], [-3.188, 5.519, 4.869], [-1.592, 8.284, 4.875], [-1.602, 2.762, 4.875], [-0.003, 5.522, 4.878], [-0.003, 0.004, 4.874], [1.589, 2.76, 4.874], [-6.376, 9.202, 5.505], [-4.776, 6.443, 5.504], [-3.19, 9.205, 5.496], [-3.195, 3.684, 5.517], [-1.6, 6.442, 5.506], [3.181, 3.682, 5.501], [-0.007, 3.679, 5.505], [-3.193, 9.212, 7.447], [3.167, 3.68, 7.458], [-4.754, 6.444, 7.457], [-0.017, 3.667, 7.463], [-6.378, 9.202, 7.464], [-1.607, 6.439, 7.46], [-3.199, 3.688, 7.481], [-1.582, 8.299, 8.052], [4.771, 2.765, 8.07], [-0.019, 5.514, 8.084], [-4.775, 8.279, 8.098], [1.577, 2.756, 8.093], [-1.615, 2.754, 8.103], [-3.181, 5.522, 8.15], [-1.559, 8.342, 9.975], [4.744, 2.77, 10.025], [-0.069, 5.502, 10.023], [-4.754, 8.282, 10.062], [1.561, 2.755, 10.07], [-1.65, 2.717, 10.067], [-3.145, 5.517, 10.155], [-6.388, 9.169, 10.633], [-3.153, 9.224, 10.642], [3.162, 3.642, 10.682], [-0.066, 3.656, 10.692], [-1.557, 6.549, 10.72], [-3.255, 3.63, 10.714], [-4.746, 6.44, 10.766], [-6.357, 9.117, 12.686], [-3.073, 9.379, 12.733], [1.164, 5.872, 12.727], [-1.259, 7.364, 12.726], [0.106, 3.262, 12.79], [3.014, 3.348, 12.83], [-4.464, 6.94, 12.839], [-1.767, 2.599, 13.062], [-2.333, 5.21, 13.462], [-1.938, 2.833, 15.169], [-4.649, 9.313, 15.208], [-6.086, 6.927, 15.196], [-0.007, 0.671, 15.219], [-0.49, 5.229, 15.3], [-2.669, 7.285, 15.282], [1.426, 3.115, 15.286], [-4.146, 4.874, 15.302], [-0.95, 7.43, 17.622], [-2.301, 5.025, 17.597], [-2.923, 9.504, 17.561], [-4.321, 7.084, 17.572], [3.087, 3.283, 17.542], [-6.296, 9.143, 17.558], [1.097, 5.384, 17.593], [-0.298, 2.952, 17.567], [-2.601, 7.286, 19.932], [-3.992, 4.868, 19.945], [-4.575, 9.337, 19.927], [-5.969, 6.94, 19.928], [1.346, 3.069, 19.876], [-0.027, 0.674, 19.888], [-0.641, 5.193, 19.929], [-2.039, 2.735, 19.907]]}}, {"contact_face": "(110)", "contact_strains_percent": [-1.5, -3.5], "area_angstrom2": 44.0, "formula": "Ga39N46Ta35", "electron_barrier_eV": 1.79, "hole_barrier_eV": 1.37, "interface_energy_J_per_m2": -0.33, "rough_electron_barrier_at_the_opposite_face_eV": -0.02, "k_mesh": [6, 4, 1], "largest_force_eV_per_angstrom": 0.065, "relaxation_settled": true, "thickest_mixed_layer_angstrom": 1.4, "contact_atoms": 35, "contact_atoms_over_3.6_angstrom_from_the_semiconductors": 16, "structure_from_the_learned_potential": {"lattice_angstrom": [[4.783, 2.761, 0.0], [-6.377, 5.523, 0.0], [-2.921, 1.755, 35.795]], "species": ["Ta", "Ta", "Ta", "Ta", "Ta", "Ta", "N", "N", "Ta", "Ta", "N", "Ta", "N", "Ta", "Ta", "N", "N", "N", "Ga", "Ga", "Ga", "N", "Ga", "Ga", "N", "N", "N", "N", "Ga", "Ga", "Ga", "Ga", "Ga", "N", "N", "N", "N", "N", "Ga", "Ga", "Ga", "Ga", "Ga", "N", "N", "N", "N", "N", "Ga", "Ga", "Ga", "Ga", "Ga", "N", "N", "N", "N", "N", "Ga", "Ga", "Ga", "Ga", "Ga", "N", "N", "N", "N", "N", "Ga", "Ga", "Ga", "Ga", "Ga", "N", "N", "N", "N", "N", "Ga", "Ga", "Ga", "Ga", "Ga", "N", "N", "N", "N", "N", "Ga", "Ga", "Ga", "Ga", "N", "N", "N", "Ta", "Ta", "Ta", "Ta", "Ta", "Ta", "N", "Ta", "Ta", "Ta", "Ta", "Ta", "Ta", "Ta", "Ta", "Ta", "Ta", "Ta", "Ta", "Ta", "Ta", "Ta", "Ta", "Ta", "Ta"], "cartesian_positions_angstrom": [[-0.431, 3.637, -13.901], [1.948, 5.023, -13.828], [-0.52, 6.682, -13.677], [3.813, 3.013, -13.678], [1.405, 1.681, -13.614], [-2.922, 5.271, -13.509], [0.331, 5.156, -12.479], [-1.926, 3.5, -12.455], [-0.793, 2.057, -11.408], [-5.095, 5.321, -11.078], [-3.194, 5.28, -11.28], [1.374, 3.781, -11.353], [1.258, 1.774, -11.44], [-3.077, 7.335, -11.074], [-1.207, 5.05, -11.183], [-1.31, 6.719, -9.969], [2.982, 3.656, -10.037], [-0.242, 3.705, -10.021], [-1.567, 6.499, -8.075], [3.161, 3.658, -8.124], [-0.005, 3.654, -8.112], [-3.167, 5.547, -7.49], [-3.179, 3.689, -7.731], [-4.768, 6.428, -8.31], [-0.003, 5.508, -7.472], [-1.59, 2.736, -7.462], [4.791, 2.804, -7.473], [1.574, 2.724, -7.502], [-3.193, 5.56, -5.482], [-1.575, 2.734, -5.467], [-0.019, 5.504, -5.468], [0.01, 0.02, -5.521], [1.596, 2.746, -5.536], [-4.785, 6.447, -4.876], [-3.187, 3.687, -4.918], [-1.591, 6.456, -4.887], [3.183, 3.664, -4.885], [0.007, 3.67, -4.884], [-4.783, 6.443, -2.917], [-3.188, 3.682, -2.917], [-1.594, 6.443, -2.917], [3.188, 3.682, -2.917], [0.0, 3.682, -2.917], [-3.188, 5.522, -2.277], [-1.594, 2.761, -2.277], [0.0, 5.522, -2.277], [0.0, 0.0, -2.277], [1.594, 2.761, -2.277], [-3.188, 5.522, -0.32], [-1.594, 2.761, -0.32], [0.0, 5.522, -0.32], [0.0, 0.0, -0.32], [1.594, 2.761, -0.32], [-4.783, 6.443, 0.32], [-3.188, 3.682, 0.32], [-1.594, 6.443, 0.32], [3.188, 3.682, 0.32], [0.0, 3.682, 0.32], [-4.783, 6.443, 2.277], [-3.188, 3.682, 2.277], [-1.594, 6.443, 2.277], [3.188, 3.682, 2.277], [0.0, 3.682, 2.277], [-3.188, 5.522, 2.917], [-1.594, 2.761, 2.917], [0.0, 5.522, 2.917], [0.0, 0.0, 2.917], [1.594, 2.761, 2.917], [-3.179, 5.518, 4.875], [-1.6, 2.766, 4.878], [0.002, 5.537, 4.864], [0.002, -0.006, 4.859], [1.592, 2.767, 4.865], [-4.787, 6.446, 5.464], [-3.195, 3.673, 5.53], [-1.584, 6.446, 5.518], [3.194, 3.678, 5.512], [-0.003, 3.701, 5.516], [-4.737, 6.394, 7.398], [0.002, 3.72, 7.453], [3.212, 3.656, 7.454], [-1.649, 6.425, 7.484], [-3.207, 3.758, 7.502], [1.567, 2.745, 8.021], [-3.201, 5.546, 8.094], [-1.59, 2.77, 8.044], [-6.332, 5.519, 8.101], [-0.011, 5.537, 8.206], [1.602, 2.453, 9.892], [-1.578, 2.637, 9.903], [-6.089, 5.582, 10.057], [-0.21, 5.857, 10.091], [3.182, 3.505, 10.375], [-3.057, 3.344, 10.889], [0.019, 3.299, 11.001], [-3.721, 4.937, 12.04], [3.175, 3.271, 12.319], [0.89, 4.775, 12.422], [0.813, 1.727, 12.419], [-1.371, 6.604, 12.511], [-1.506, 3.498, 12.537], [-3.481, 6.825, 12.621], [-3.482, 6.86, 14.728], [-3.747, 3.693, 14.755], [-5.883, 5.514, 14.827], [0.81, 3.237, 14.858], [-1.59, 1.865, 14.867], [-1.312, 5.047, 14.885], [0.915, 4.823, 17.255], [3.057, 2.988, 17.245], [-1.203, 6.671, 17.215], [-1.472, 3.428, 17.273], [0.67, 1.606, 17.239], [-3.592, 5.277, 17.223], [0.779, 3.196, 19.722], [-3.449, 6.939, 19.599], [-1.325, 5.037, 19.632], [-1.603, 1.818, 19.692], [-5.831, 5.546, 19.623], [-3.715, 3.642, 19.64]]}, "structure_relaxed_in_r2scan": {"lattice_angstrom": [[4.783, 2.761, 0.0], [-6.377, 5.523, 0.0], [-2.903, 1.699, 35.801]], "species": ["Ta", "Ta", "Ta", "Ta", "Ta", "Ta", "N", "N", "Ta", "Ta", "N", "Ta", "N", "Ta", "Ta", "N", "N", "N", "Ga", "Ga", "Ga", "N", "Ga", "Ga", "N", "N", "N", "N", "Ga", "Ga", "Ga", "Ga", "Ga", "N", "N", "N", "N", "N", "Ga", "Ga", "Ga", "Ga", "Ga", "N", "N", "N", "N", "N", "Ga", "Ga", "Ga", "Ga", "Ga", "N", "N", "N", "N", "N", "Ga", "Ga", "Ga", "Ga", "Ga", "N", "N", "N", "N", "N", "Ga", "Ga", "Ga", "Ga", "Ga", "N", "N", "N", "N", "N", "Ga", "Ga", "Ga", "Ga", "Ga", "N", "N", "N", "N", "N", "Ga", "Ga", "Ga", "Ga", "N", "N", "N", "Ta", "Ta", "Ta", "Ta", "Ta", "Ta", "N", "Ta", "Ta", "Ta", "Ta", "Ta", "Ta", "Ta", "Ta", "Ta", "Ta", "Ta", "Ta", "Ta", "Ta", "Ta", "Ta", "Ta", "Ta"], "cartesian_positions_angstrom": [[-0.436, 3.629, -13.903], [1.937, 5.042, -13.846], [-0.532, 6.667, -13.698], [3.814, 3.033, -13.707], [1.404, 1.67, -13.653], [-2.936, 5.253, -13.499], [0.344, 5.176, -12.476], [-1.947, 3.486, -12.429], [-0.779, 2.024, -11.426], [-5.113, 5.3, -11.18], [-3.192, 5.288, -11.297], [1.377, 3.774, -11.396], [1.274, 1.753, -11.492], [-3.078, 7.328, -11.104], [-1.206, 5.014, -11.195], [-1.307, 6.698, -9.989], [2.964, 3.648, -10.026], [-0.228, 3.685, -10.024], [-1.562, 6.506, -8.096], [3.152, 3.652, -8.118], [-0.005, 3.656, -8.118], [-3.154, 5.548, -7.481], [-3.181, 3.694, -7.762], [-4.767, 6.427, -8.371], [-0.001, 5.511, -7.46], [-1.594, 2.74, -7.454], [4.787, 2.804, -7.475], [1.566, 2.731, -7.487], [-3.19, 5.561, -5.5], [-1.579, 2.736, -5.476], [-0.02, 5.507, -5.475], [0.012, 0.022, -5.538], [1.594, 2.744, -5.546], [-4.781, 6.447, -4.869], [-3.189, 3.687, -4.898], [-1.591, 6.458, -4.876], [3.185, 3.667, -4.876], [0.004, 3.672, -4.874], [-4.783, 6.443, -2.917], [-3.188, 3.682, -2.917], [-1.594, 6.443, -2.917], [3.188, 3.682, -2.917], [0.0, 3.682, -2.917], [-3.188, 5.522, -2.277], [-1.594, 2.761, -2.277], [0.0, 5.522, -2.277], [0.0, 0.0, -2.277], [1.594, 2.761, -2.277], [-3.188, 5.522, -0.32], [-1.594, 2.761, -0.32], [0.0, 5.522, -0.32], [0.0, 0.0, -0.32], [1.594, 2.761, -0.32], [-4.783, 6.443, 0.32], [-3.188, 3.682, 0.32], [-1.594, 6.443, 0.32], [3.188, 3.682, 0.32], [0.0, 3.682, 0.32], [-4.783, 6.443, 2.277], [-3.188, 3.682, 2.277], [-1.594, 6.443, 2.277], [3.188, 3.682, 2.277], [0.0, 3.682, 2.277], [-3.188, 5.522, 2.917], [-1.594, 2.761, 2.917], [0.0, 5.522, 2.917], [0.0, 0.0, 2.917], [1.594, 2.761, 2.917], [-3.184, 5.529, 4.89], [-1.601, 2.768, 4.89], [-0.004, 5.543, 4.871], [-0.001, 0.0, 4.872], [1.589, 2.772, 4.878], [-4.794, 6.455, 5.466], [-3.198, 3.68, 5.506], [-1.586, 6.456, 5.513], [3.191, 3.682, 5.514], [-0.004, 3.708, 5.505], [-4.75, 6.412, 7.424], [0.002, 3.737, 7.453], [3.203, 3.661, 7.475], [-1.647, 6.44, 7.502], [-3.217, 3.767, 7.486], [1.559, 2.759, 8.035], [-3.204, 5.552, 8.062], [-1.597, 2.787, 8.01], [-6.345, 5.535, 8.124], [-0.007, 5.554, 8.193], [1.53, 2.489, 9.934], [-1.601, 2.689, 9.871], [-6.128, 5.592, 10.107], [-0.198, 5.921, 10.095], [3.115, 3.579, 10.381], [-3.029, 3.402, 10.911], [-0.038, 3.316, 10.969], [-3.653, 4.879, 12.184], [3.16, 3.232, 12.309], [0.859, 4.721, 12.391], [0.838, 1.63, 12.474], [-1.329, 6.592, 12.512], [-1.475, 3.371, 12.558], [-3.45, 6.803, 12.572], [-3.456, 6.816, 14.736], [-3.746, 3.61, 14.787], [-5.847, 5.45, 14.814], [0.809, 3.188, 14.883], [-1.565, 1.785, 14.922], [-1.331, 4.986, 14.868], [0.924, 4.775, 17.274], [3.068, 2.943, 17.279], [-1.192, 6.629, 17.18], [-1.45, 3.368, 17.27], [0.684, 1.544, 17.25], [-3.563, 5.218, 17.19], [0.797, 3.152, 19.727], [-3.424, 6.872, 19.606], [-1.305, 5.008, 19.592], [-1.59, 1.767, 19.724], [-5.818, 5.492, 19.613], [-3.683, 3.605, 19.622]]}}, {"contact_face": "(211)", "contact_strains_percent": [2.3, -3.5], "area_angstrom2": 26.4, "formula": "Ga25N29Ta19", "electron_barrier_eV": 0.83, "hole_barrier_eV": 2.32, "interface_energy_J_per_m2": -0.09, "rough_electron_barrier_at_the_opposite_face_eV": 0.63, "k_mesh": [6, 6, 1], "largest_force_eV_per_angstrom": 0.123, "relaxation_settled": true, "thickest_mixed_layer_angstrom": 1.3, "contact_atoms": 19, "contact_atoms_over_3.6_angstrom_from_the_semiconductors": 10, "structure_from_the_learned_potential": {"lattice_angstrom": [[4.783, 2.761, 0.0], [-4.783, 2.761, 0.0], [-1.584, -0.902, 36.01]], "species": ["Ta", "Ta", "N", "Ta", "Ta", "N", "Ta", "N", "N", "N", "Ga", "Ga", "Ga", "N", "N", "Ga", "Ga", "Ga", "N", "N", "N", "Ga", "Ga", "Ga", "N", "N", "N", "Ga", "Ga", "Ga", "N", "N", "N", "Ga", "Ga", "Ga", "N", "N", "N", "Ga", "Ga", "Ga", "N", "N", "N", "Ga", "Ga", "Ga", "N", "N", "N", "Ga", "Ga", "Ga", "N", "N", "N", "Ga", "Ta", "Ta", "N", "Ta", "Ta", "Ta", "Ta", "Ta", "Ta", "Ta", "Ta", "Ta", "Ta", "Ta", "Ta"], "cartesian_positions_angstrom": [[-0.859, 2.329, -13.318], [1.548, 0.941, -13.235], [-2.074, 3.039, -11.682], [4.056, 2.312, -11.681], [1.615, 3.605, -11.68], [0.411, 1.604, -11.682], [-0.834, 2.317, -10.463], [3.031, 3.306, -10.057], [0.241, 3.997, -10.057], [-1.574, 2.748, -7.678], [0.088, 3.771, -8.15], [3.153, 3.558, -8.15], [-3.211, 3.692, -7.959], [-0.008, 0.017, -7.435], [1.574, 2.756, -7.435], [-1.579, 2.753, -5.526], [-0.006, 0.001, -5.464], [1.59, 2.767, -5.464], [-3.172, 3.672, -4.916], [3.186, 3.692, -4.901], [-0.011, 3.677, -4.901], [-3.188, 3.682, -2.917], [3.188, 3.682, -2.917], [0.0, 3.682, -2.917], [-1.594, 2.761, -2.277], [0.0, 0.0, -2.277], [1.594, 2.761, -2.277], [-1.594, 2.761, -0.32], [0.0, 0.0, -0.32], [1.594, 2.761, -0.32], [-3.188, 3.682, 0.32], [3.188, 3.682, 0.32], [0.0, 3.682, 0.32], [-3.188, 3.682, 2.277], [3.188, 3.682, 2.277], [0.0, 3.682, 2.277], [-1.594, 2.761, 2.917], [0.0, 0.0, 2.917], [1.594, 2.761, 2.917], [-1.594, 2.76, 4.866], [-0.002, 0.004, 4.862], [1.598, 2.766, 4.866], [-3.19, 3.684, 5.503], [3.191, 3.682, 5.526], [-0.001, 3.686, 5.503], [-0.001, 3.691, 7.44], [-3.193, 3.684, 7.44], [-1.587, 0.92, 7.477], [-1.598, 2.778, 8.094], [1.58, 2.761, 8.094], [-4.765, 2.755, 8.128], [-1.604, 2.807, 10.026], [1.555, 2.755, 10.026], [-4.731, 2.738, 10.083], [-1.596, 0.927, 10.535], [-0.019, 3.653, 10.773], [1.614, 0.959, 10.773], [-1.566, 0.91, 12.406], [1.805, 1.241, 12.907], [-0.17, 3.35, 12.905], [-3.797, 2.199, 13.051], [4.498, 2.93, 14.638], [2.117, 4.304, 14.705], [0.164, 2.652, 15.932], [-2.21, 4.062, 15.932], [0.62, 5.17, 17.29], [3.007, 3.793, 17.333], [-1.376, 3.572, 18.678], [1.01, 2.182, 18.678], [1.409, 4.721, 20.031], [3.795, 3.343, 20.043], [-0.561, 3.107, 21.406], [1.824, 1.717, 21.405]]}, "structure_relaxed_in_r2scan": {"lattice_angstrom": [[4.783, 2.761, 0.0], [-4.783, 2.761, 0.0], [-1.742, -0.838, 35.883]], "species": ["Ta", "Ta", "N", "Ta", "Ta", "N", "Ta", "N", "N", "N", "Ga", "Ga", "Ga", "N", "N", "Ga", "Ga", "Ga", "N", "N", "N", "Ga", "Ga", "Ga", "N", "N", "N", "Ga", "Ga", "Ga", "N", "N", "N", "Ga", "Ga", "Ga", "N", "N", "N", "Ga", "Ga", "Ga", "N", "N", "N", "Ga", "Ga", "Ga", "N", "N", "N", "Ga", "Ga", "Ga", "N", "N", "N", "Ga", "Ta", "Ta", "N", "Ta", "Ta", "Ta", "Ta", "Ta", "Ta", "Ta", "Ta", "Ta", "Ta", "Ta", "Ta"], "cartesian_positions_angstrom": [[-0.741, 2.267, -13.241], [1.656, 0.884, -13.16], [-1.97, 2.98, -11.602], [4.098, 2.237, -11.635], [1.706, 3.617, -11.635], [0.518, 1.544, -11.624], [-0.7, 2.246, -10.36], [3.101, 3.255, -10.02], [0.326, 3.972, -10.021], [-1.591, 2.759, -7.662], [0.093, 3.784, -8.09], [3.147, 3.55, -8.091], [-3.27, 3.728, -8.215], [-0.007, 0.026, -7.393], [1.568, 2.754, -7.393], [-1.596, 2.762, -5.583], [0.004, 0.007, -5.472], [1.59, 2.754, -5.472], [-3.169, 3.67, -4.866], [3.186, 3.702, -4.873], [-0.019, 3.673, -4.873], [-3.188, 3.682, -2.917], [3.188, 3.682, -2.917], [0.0, 3.682, -2.917], [-1.594, 2.761, -2.277], [0.0, 0.0, -2.277], [1.594, 2.761, -2.277], [-1.594, 2.761, -0.32], [0.0, 0.0, -0.32], [1.594, 2.761, -0.32], [-3.188, 3.682, 0.32], [3.188, 3.682, 0.32], [0.0, 3.682, 0.32], [-3.188, 3.682, 2.277], [3.188, 3.682, 2.277], [0.0, 3.682, 2.277], [-1.594, 2.761, 2.917], [0.0, 0.0, 2.917], [1.594, 2.761, 2.917], [-1.593, 2.757, 4.871], [-0.002, 0.002, 4.867], [1.599, 2.763, 4.871], [-3.189, 3.681, 5.498], [3.192, 3.68, 5.524], [0.001, 3.684, 5.498], [0.001, 3.684, 7.445], [-3.19, 3.681, 7.445], [-1.586, 0.917, 7.489], [-1.596, 2.776, 8.083], [1.582, 2.757, 8.083], [-4.76, 2.749, 8.115], [-1.602, 2.806, 10.035], [1.553, 2.748, 10.035], [-4.724, 2.729, 10.081], [-1.589, 0.919, 10.512], [-0.019, 3.647, 10.773], [1.616, 0.957, 10.773], [-1.529, 0.884, 12.385], [1.761, 1.279, 12.934], [-0.233, 3.362, 12.932], [-3.944, 2.278, 13.045], [4.459, 2.945, 14.704], [2.076, 4.315, 14.634], [0.129, 2.68, 15.918], [-2.264, 4.067, 15.921], [0.57, 5.19, 17.3], [2.96, 3.813, 17.294], [-1.436, 3.589, 18.66], [0.951, 2.201, 18.66], [1.348, 4.739, 19.992], [3.736, 3.357, 20.014], [-0.6, 3.108, 21.364], [1.785, 1.717, 21.37]]}}, {"contact_face": "(110)", "contact_strains_percent": [4.4, -6.4], "area_angstrom2": 52.8, "formula": "Ga48N56Ta42", "electron_barrier_eV": 0.77, "hole_barrier_eV": 2.38, "interface_energy_J_per_m2": 0.16, "rough_electron_barrier_at_the_opposite_face_eV": 0.1, "k_mesh": [6, 4, 1], "largest_force_eV_per_angstrom": 0.149, "relaxation_settled": false, "thickest_mixed_layer_angstrom": 1.0, "contact_atoms": 42, "contact_atoms_over_3.6_angstrom_from_the_semiconductors": 22, "structure_from_the_learned_potential": {"lattice_angstrom": [[4.783, 2.761, 0.0], [-4.783, 8.284, 0.0], [0.032, 0.641, 36.522]], "species": ["Ta", "Ta", "Ta", "Ta", "Ta", "Ta", "Ta", "Ta", "Ta", "Ta", "Ta", "Ta", "Ta", "N", "N", "N", "N", "N", "N", "Ta", "Ta", "Ga", "Ga", "N", "N", "N", "N", "N", "N", "Ga", "Ga", "Ga", "Ga", "Ga", "Ga", "Ga", "Ga", "Ga", "Ga", "N", "N", "N", "N", "N", "N", "Ga", "Ga", "Ga", "Ga", "Ga", "Ga", "N", "N", "N", "N", "N", "N", "Ga", "Ga", "Ga", "Ga", "Ga", "Ga", "N", "N", "N", "N", "N", "N", "Ga", "Ga", "Ga", "Ga", "Ga", "Ga", "N", "N", "N", "N", "N", "N", "Ga", "Ga", "Ga", "Ga", "Ga", "Ga", "N", "N", "N", "N", "N", "N", "Ga", "Ga", "Ga", "Ga", "Ga", "Ga", "N", "N", "N", "N", "N", "N", "Ga", "Ga", "Ga", "Ga", "Ga", "Ga", "N", "N", "N", "N", "N", "N", "Ta", "Ta", "Ta", "Ta", "Ta", "Ta", "N", "N", "Ta", "Ta", "Ta", "Ta", "Ta", "Ta", "Ta", "Ta", "Ta", "Ta", "Ta", "Ta", "Ta", "Ta", "Ta", "Ta", "Ta", "Ta", "Ta", "Ta", "Ta"], "cartesian_positions_angstrom": [[2.724, 2.609, -14.348], [-3.415, 8.518, -14.302], [-0.671, 2.242, -14.273], [0.764, 4.646, -14.183], [0.041, 8.904, -14.145], [-1.288, 6.58, -14.135], [-2.634, 4.269, -14.069], [1.035, 2.456, -11.989], [-5.225, 7.909, -11.971], [2.516, 5.198, -11.793], [-2.052, 7.905, -11.747], [-0.59, 5.113, -11.602], [1.091, 7.945, -11.44], [-0.615, 3.335, -10.567], [-0.527, 8.848, -10.482], [2.568, 3.368, -10.82], [-2.117, 6.157, -10.461], [1.039, 6.125, -10.482], [-3.713, 8.784, -10.786], [-2.222, 9.916, -9.836], [-0.485, 1.357, -9.855], [1.304, 6.229, -8.493], [-1.914, 6.313, -8.486], [-1.891, 2.568, -7.744], [-1.911, 8.138, -7.719], [4.028, 2.503, -8.516], [0.978, 2.25, -8.55], [-0.283, 5.393, -7.724], [-3.427, 5.343, -7.706], [-0.417, 3.642, -8.452], [-0.23, 8.883, -8.391], [-3.859, 8.822, -7.504], [2.487, 3.318, -7.52], [1.532, 8.242, -5.646], [-1.613, 8.255, -5.578], [3.156, 5.521, -5.581], [-0.066, 5.485, -5.65], [0.063, 0.047, -5.38], [1.664, 2.791, -5.388], [-0.018, 9.182, -4.947], [-3.083, 9.237, -4.791], [1.537, 6.411, -4.987], [-1.648, 6.405, -4.986], [3.266, 3.756, -4.796], [-0.029, 3.676, -4.945], [0.0, 9.204, -2.917], [-3.188, 9.204, -2.917], [1.594, 6.443, -2.917], [-1.594, 6.443, -2.917], [3.188, 3.682, -2.917], [0.0, 3.682, -2.917], [1.594, 8.284, -2.277], [-1.594, 8.284, -2.277], [3.188, 5.522, -2.277], [0.0, 5.522, -2.277], [0.0, 0.0, -2.277], [1.594, 2.761, -2.277], [1.594, 8.284, -0.32], [-1.594, 8.284, -0.32], [3.188, 5.522, -0.32], [0.0, 5.522, -0.32], [0.0, 0.0, -0.32], [1.594, 2.761, -0.32], [0.0, 9.204, 0.32], [-3.188, 9.204, 0.32], [1.594, 6.443, 0.32], [-1.594, 6.443, 0.32], [3.188, 3.682, 0.32], [0.0, 3.682, 0.32], [0.0, 9.204, 2.277], [-3.188, 9.204, 2.277], [1.594, 6.443, 2.277], [-1.594, 6.443, 2.277], [3.188, 3.682, 2.277], [0.0, 3.682, 2.277], [1.594, 8.284, 2.917], [-1.594, 8.284, 2.917], [3.188, 5.522, 2.917], [0.0, 5.522, 2.917], [0.0, 0.0, 2.917], [1.594, 2.761, 2.917], [1.597, 8.285, 4.863], [-1.592, 8.285, 4.863], [3.188, 5.528, 4.861], [0.0, 5.528, 4.861], [0.001, 0.002, 4.859], [1.594, 2.763, 4.861], [0.003, 9.206, 5.514], [-3.188, 9.204, 5.511], [1.592, 6.445, 5.521], [-1.594, 6.444, 5.52], [3.188, 3.685, 5.506], [-0.001, 3.687, 5.51], [3.191, 3.685, 7.44], [-0.003, 3.693, 7.444], [-3.19, 9.204, 7.448], [0.004, 9.207, 7.452], [-1.589, 6.443, 7.46], [1.59, 6.448, 7.462], [1.59, 2.768, 8.085], [-1.592, 8.287, 8.103], [-1.592, 2.763, 8.101], [4.778, 2.764, 8.109], [-3.186, 5.528, 8.123], [0.001, 5.522, 8.132], [1.582, 2.767, 10.005], [3.188, 5.514, 10.023], [-1.576, 8.297, 10.033], [4.769, 2.762, 10.045], [-3.184, 5.543, 10.057], [0.002, 5.526, 10.077], [1.594, 0.932, 10.642], [3.161, 3.677, 10.686], [-0.002, 9.213, 10.704], [1.612, 6.44, 10.7], [-1.577, 6.46, 10.716], [-0.001, 3.674, 10.718], [1.587, 0.945, 12.689], [1.9, 6.626, 12.744], [3.009, 3.582, 12.757], [-0.092, 3.29, 12.745], [-1.769, 6.708, 12.769], [0.118, 9.368, 12.796], [0.084, 7.34, 13.12], [1.363, 4.612, 13.509], [-0.182, 0.751, 15.146], [0.315, 7.397, 15.205], [-1.014, 4.991, 15.18], [-1.621, 9.436, 15.225], [2.501, 5.431, 15.241], [1.195, 3.09, 15.276], [-3.04, 7.01, 15.311], [-2.662, 4.843, 17.592], [0.739, 5.268, 17.582], [-0.584, 2.908, 17.592], [0.063, 9.575, 17.6], [-1.313, 7.207, 17.616], [2.83, 3.299, 17.553], [1.45, 0.909, 17.552], [0.428, 7.423, 20.014], [-0.946, 5.074, 19.995], [2.461, 5.471, 19.949], [-1.633, 9.375, 19.946], [-3.003, 7.014, 19.993], [1.09, 3.091, 19.917], [-0.272, 0.706, 19.914]]}, "structure_relaxed_in_r2scan": {"lattice_angstrom": [[4.783, 2.761, 0.0], [-4.783, 8.284, 0.0], [-0.23, 0.106, 36.583]], "species": ["Ta", "Ta", "Ta", "Ta", "Ta", "Ta", "Ta", "Ta", "Ta", "Ta", "Ta", "Ta", "Ta", "N", "N", "N", "N", "N", "N", "Ta", "Ta", "Ga", "Ga", "N", "N", "N", "N", "N", "N", "Ga", "Ga", "Ga", "Ga", "Ga", "Ga", "Ga", "Ga", "Ga", "Ga", "N", "N", "N", "N", "N", "N", "Ga", "Ga", "Ga", "Ga", "Ga", "Ga", "N", "N", "N", "N", "N", "N", "Ga", "Ga", "Ga", "Ga", "Ga", "Ga", "N", "N", "N", "N", "N", "N", "Ga", "Ga", "Ga", "Ga", "Ga", "Ga", "N", "N", "N", "N", "N", "N", "Ga", "Ga", "Ga", "Ga", "Ga", "Ga", "N", "N", "N", "N", "N", "N", "Ga", "Ga", "Ga", "Ga", "Ga", "Ga", "N", "N", "N", "N", "N", "N", "Ga", "Ga", "Ga", "Ga", "Ga", "Ga", "N", "N", "N", "N", "N", "N", "Ta", "Ta", "Ta", "Ta", "Ta", "Ta", "N", "N", "Ta", "Ta", "Ta", "Ta", "Ta", "Ta", "Ta", "Ta", "Ta", "Ta", "Ta", "Ta", "Ta", "Ta", "Ta", "Ta", "Ta", "Ta", "Ta", "Ta", "Ta"], "cartesian_positions_angstrom": [[2.93, 3.064, -14.367], [-3.076, 8.97, -14.209], [-0.452, 2.666, -14.208], [1.015, 5.072, -14.114], [0.397, 9.407, -14.19], [-0.877, 7.053, -14.116], [-2.3, 4.721, -14.024], [1.072, 2.57, -11.932], [-5.215, 7.952, -11.938], [2.551, 5.282, -11.768], [-2.207, 7.723, -11.717], [-0.612, 5.141, -11.606], [0.933, 7.863, -11.581], [-0.575, 3.374, -10.484], [-0.65, 8.843, -10.529], [2.586, 3.463, -10.787], [-2.181, 6.08, -10.434], [1.066, 6.111, -10.437], [-3.702, 8.803, -10.76], [-2.243, 9.977, -9.837], [-0.465, 1.399, -9.829], [1.309, 6.233, -8.491], [-1.924, 6.285, -8.486], [-1.876, 2.559, -7.703], [-1.913, 8.128, -7.705], [4.062, 2.502, -8.493], [1.02, 2.264, -8.467], [-0.281, 5.401, -7.678], [-3.444, 5.336, -7.682], [-0.4, 3.662, -8.436], [-0.235, 8.856, -8.456], [-3.82, 8.808, -7.501], [2.55, 3.325, -7.49], [1.526, 8.243, -5.652], [-1.617, 8.252, -5.586], [3.153, 5.518, -5.585], [-0.067, 5.488, -5.65], [0.053, 0.039, -5.406], [1.656, 2.787, -5.403], [-0.019, 9.179, -4.924], [-3.088, 9.232, -4.781], [1.541, 6.415, -4.964], [-1.648, 6.408, -4.964], [3.265, 3.755, -4.778], [-0.03, 3.68, -4.925], [0.0, 9.204, -2.917], [-3.188, 9.204, -2.917], [1.594, 6.443, -2.917], [-1.594, 6.443, -2.917], [3.188, 3.682, -2.917], [0.0, 3.682, -2.917], [1.594, 8.284, -2.277], [-1.594, 8.284, -2.277], [3.188, 5.522, -2.277], [0.0, 5.522, -2.277], [0.0, 0.0, -2.277], [1.594, 2.761, -2.277], [1.594, 8.284, -0.32], [-1.594, 8.284, -0.32], [3.188, 5.522, -0.32], [0.0, 5.522, -0.32], [0.0, 0.0, -0.32], [1.594, 2.761, -0.32], [0.0, 9.204, 0.32], [-3.188, 9.204, 0.32], [1.594, 6.443, 0.32], [-1.594, 6.443, 0.32], [3.188, 3.682, 0.32], [0.0, 3.682, 0.32], [0.0, 9.204, 2.277], [-3.188, 9.204, 2.277], [1.594, 6.443, 2.277], [-1.594, 6.443, 2.277], [3.188, 3.682, 2.277], [0.0, 3.682, 2.277], [1.594, 8.284, 2.917], [-1.594, 8.284, 2.917], [3.188, 5.522, 2.917], [0.0, 5.522, 2.917], [0.0, 0.0, 2.917], [1.594, 2.761, 2.917], [1.596, 8.283, 4.876], [-1.594, 8.279, 4.875], [3.184, 5.524, 4.874], [0.0, 5.525, 4.874], [0.0, -0.001, 4.871], [1.59, 2.764, 4.872], [-0.0, 9.203, 5.501], [-3.188, 9.206, 5.498], [1.592, 6.444, 5.514], [-1.592, 6.439, 5.516], [3.188, 3.682, 5.498], [-0.005, 3.686, 5.507], [3.185, 3.684, 7.453], [-0.007, 3.691, 7.464], [-3.191, 9.204, 7.45], [0.007, 9.205, 7.458], [-1.592, 6.434, 7.478], [1.591, 6.44, 7.477], [1.586, 2.763, 8.075], [-1.593, 8.286, 8.077], [-1.592, 2.758, 8.094], [4.778, 2.765, 8.076], [-3.192, 5.519, 8.105], [0.002, 5.521, 8.131], [1.569, 2.756, 10.025], [3.188, 5.518, 10.06], [-1.595, 8.3, 10.025], [4.774, 2.764, 10.038], [-3.182, 5.522, 10.081], [0.019, 5.519, 10.111], [1.59, 0.927, 10.64], [3.159, 3.66, 10.653], [-0.017, 9.219, 10.661], [1.625, 6.434, 10.716], [-1.581, 6.471, 10.679], [0.004, 3.663, 10.724], [1.431, 0.88, 12.721], [1.992, 6.754, 12.803], [3.073, 3.633, 12.721], [-0.096, 3.206, 12.79], [-1.823, 6.727, 12.742], [0.176, 9.293, 12.742], [0.1, 7.282, 13.099], [1.346, 4.526, 13.613], [-0.182, 0.647, 15.185], [0.315, 7.36, 15.194], [-0.876, 4.945, 15.177], [-1.639, 9.32, 15.153], [2.555, 5.389, 15.222], [1.261, 2.976, 15.296], [-2.997, 6.899, 15.293], [-2.602, 4.762, 17.618], [0.8, 5.195, 17.608], [-0.536, 2.836, 17.604], [0.107, 9.479, 17.574], [-1.266, 7.12, 17.649], [2.87, 3.216, 17.584], [1.476, 0.835, 17.563], [0.491, 7.378, 20.036], [-0.887, 5.018, 20.074], [2.506, 5.367, 20.018], [-1.601, 9.304, 19.984], [-2.918, 6.953, 20.022], [1.1, 2.992, 19.967], [-0.246, 0.601, 19.965]]}}], "notes_on_the_results": {"notes": ["in cells 1, 2, 3 and 4 the two interfaces together hold much more N than the semiconductor's formula gives, as the search could add and remove atoms; a real contact with less N to draw on could have another barrier", "the relaxation of cell 4 stopped before it had settled, so those values aren't a fully relaxed interface's", "a negative interface energy may mean that the two crystals gain by reacting, or may come from where a free chemical potential was put in its range. The barrier is that of the arrangements found, and another search could give a different one", "the search could add or remove atoms at the chemical potentials given, as if from a reservoir, and the interface energy includes what that gained; had the two crystals been their only source, with pure elements left over, the same cells would give 0.74 J/m², or less if those elements reacted in turn"]}, "run_times": ["structure search with the learned potential PET-MAD, 4 runs (73 to 168 atoms): 380 to 575 s each on 16 vCPUs (AMD EPYC, Intel Xeon).", "r²SCAN relaxation in our DFT code, 4 runs (73 to 168 atoms): 201 to 493 s each on 16 vCPUs (AMD EPYC, Intel Xeon).", "r²SCAN single point in our DFT code (168 atoms): 701 s on 16 vCPUs (AMD EPYC).", "r²SCAN single point in our DFT code, 3 runs (73 to 146 atoms): 133 to 240 s each on 16 vCPUs (AMD EPYC, Intel Xeon)."]}